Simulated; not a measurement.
{"material": "amorphous Hf₄₅Y₂₈Al₂₇ oxide", "nominal_atomic_percent": {"Al": 9.91, "Hf": 16.51, "O": 63.3, "Y": 10.28}, "how_its_cells_were_made": "The learned potential PET-MAD-S 1.6 cooled 6 melts of about 99 atoms (starting temperature 4300 to 4500 K) at 94 to 99 K/ps, with its pressure corrected to DFT's, to 45% of their starting temperature, and then to 300 K in a few ps. VASP, in r²SCAN+rVV10 without spin, then relaxed each glass's atoms and volume at 0 K. Springs kept the hot anions from pairing. So fast a quench leaves more disorder than a real glass has, and the composition may really crystallise or unmix.", "cell": "Number 5 of 6. One cell's values scatter about the glass's.", "atoms_in_the_cell": {"Al": 10, "Hf": 16, "O": 62, "Y": 10}, "structure": {"method": "A learned potential's quench, last relaxed in r²SCAN+rVV10 by our DFT code.", "cubic_cell_side_angstrom": 10.589, "positions_angstrom": {"Al": [[10.23, 5.78, 0.78], [1.51, 7.24, 2.47], [9.24, 7.02, 3.44], [7.28, 2.45, 0.3], [8.93, 3.28, 2.54], [0.98, 4.67, 4.41], [1.92, 8.25, 8.7], [1.09, 4.49, 7.24], [5.21, 9.78, 5.64], [2.6, 5.48, 9.67]], "Hf": [[7.17, 2.1, 5.57], [9.27, 0.35, 2.66], [8.39, 9.7, 5.87], [0.11, 3.17, 10.35], [1.81, 1.89, 2.45], [7.31, 9.54, 0.28], [9.22, 7.12, 8.59], [3.59, 5.15, 2.33], [6.4, 4.56, 3.68], [4.13, 2.72, 0.27], [6.9, 5.9, 0.65], [5.43, 0.71, 2.82], [0.41, 1.74, 5.27], [8.99, 1.57, 8.33], [6.06, 7.96, 8.11], [0.45, 9.81, 0.17]], "O": [[8.95, 8.71, 3.99], [6.82, 8.51, 6.2], [3.76, 1.59, 9.28], [8.42, 1.82, 1.64], [3.69, 3.09, 2.29], [9.52, 8.42, 6.91], [10.14, 5.94, 4.5], [5.47, 2.22, 6.75], [1.84, 5.44, 5.77], [3.22, 7.09, 1.9], [1.31, 0.43, 4.04], [5.51, 9.29, 9.84], [3.34, 0.62, 2.01], [10.43, 5.84, 7.47], [6.52, 4.4, 5.73], [8.82, 6.1, 10.39], [8.73, 3.02, 9.86], [2.2, 9.82, 9.49], [7.36, 4.06, 1.68], [8.94, 0.83, 4.73], [7.22, 10.28, 2.28], [8.27, 3.02, 7.07], [10.32, 7.01, 2.02], [6.56, 10.53, 4.72], [1.9, 2.53, 0.45], [2.95, 7.2, 9.64], [2.24, 8.06, 7.02], [0.07, 3.73, 5.79], [5.54, 5.78, 2.2], [5.96, 6.31, 9.62], [9.23, 9.55, 0.93], [1.68, 7.86, 4.12], [0.46, 3.17, 8.39], [5.96, 3.29, 9.8], [10.34, 0.76, 6.99], [5.0, 6.49, 7.27], [7.5, 0.81, 9.79], [0.93, 5.22, 10.31], [5.74, 1.66, 1.06], [10.31, 2.3, 3.26], [1.61, 8.87, 1.54], [7.65, 6.29, 3.73], [4.34, 4.92, 4.29], [4.91, 9.66, 7.36], [7.12, 7.75, 1.3], [0.26, 8.11, 9.4], [4.57, 8.38, 4.73], [7.6, 0.55, 7.13], [3.69, 4.72, 0.25], [1.89, 3.1, 4.13], [7.84, 8.54, 9.1], [4.9, 9.34, 2.31], [2.18, 1.89, 6.4], [5.87, 2.48, 3.93], [0.42, 0.63, 1.6], [10.53, 0.98, 9.67], [2.65, 4.68, 8.14], [1.64, 5.42, 2.9], [7.69, 6.15, 7.64], [4.16, 0.45, 4.67], [8.21, 3.55, 4.16], [10.02, 4.2, 1.49]], "Y": [[6.49, 8.28, 3.4], [0.55, 7.43, 5.89], [3.7, 8.77, 0.5], [6.01, 4.65, 7.95], [3.85, 2.65, 5.21], [8.72, 4.94, 5.99], [2.89, 9.57, 3.57], [1.81, 1.23, 8.36], [3.64, 6.67, 5.72], [5.61, 0.79, 8.5]]}}, "density": {"method": "The volume that VASP's r²SCAN+rVV10 gave after the learned potential's quench.", "known_error": "It was 4% from the measured density (root mean square) in 45 oxide glasses and dense films.", "g_per_cm3": 7.0}, "thermal_conductivity": {"method": "Calculated by the harmonic theory of Allen and Feldman, in r²SCAN+rVV10 without spin, by our plane-wave PAW DFT code. That relaxed the cell's atoms again at its volume, to 0.003 eV/Å, and found its force constants by perturbation theory, at 500 eV and Γ. They were interpolated to 4×4×4 wavevectors, with the long-ranged forces of the Born charges. A mode's diffusivity sums its couplings to the others by the heat flux, and we gave that sum's delta function a Gaussian's standard deviation of 1.2 meV, which is four spacings of the lower half of the modes. The modes have Bose–Einstein statistics, and the structure is frozen at every temperature. Anharmonicity, the long free paths of sound waves, any electrons' heat and a film's interfaces are left out.", "known_error": "It usually reads low, and it failed its check on films. For about 55 bulk oxide glasses at room temperature, it gave a median 0.8 of the measured value, and 0.65 to 1.1 for eight in ten. About a quarter of those were measured as diffusivities, which we multiplied by our own heat capacities. For 19 oxide and nitride films the median was 0.8 too, but that range was 0.5 to 1.6, and it predicted the changes between one laboratory's films no better than assuming none. In–Zn and In–Ga–Zn oxides read 0.45 to 0.75, and no oxide of Hf or Zr could be checked. Other temperatures are nearly unchecked, and the cold values can be much lower still, as Si₃N₄'s was at 100 K.", "at_300_k_w_per_m_k": 0.878, "along_x_y_and_z_at_300_k_w_per_m_k": [0.875, 0.813, 0.947], "by_temperature_w_per_m_k": {"100 K": 0.417, "150 K": 0.588, "200 K": 0.717, "250 K": 0.811, "300 K": 0.878, "400 K": 0.963, "500 K": 1.01, "600 K": 1.04}}, "dielectric_response": {"method": "Perturbation theory in r²SCAN+rVV10 by our DFT code, on a shifted 2×2×2 mesh, with the ions' part from the harmonic modes at Γ. One soft mode can dominate that part in a cell.", "known_error": "These weren't themselves checked against measurements. In 356 oxide cells both constants were a median 2% above those of a method in VASP, whose static constant erred by about 25% against measured oxides. That one was 1.6 to 1.8 times too high for five of nine films with much La or Zr, and only 0.4 to 0.6 of the four highest measured constants, those of Nb₂O₅, SrTa₂O₆, LaLuO₃ and a bismuth borate.", "electronic_dielectric_constant": 3.94, "static_dielectric_constant": 17.6, "mean_born_charges_e": {"Al": 2.92, "Hf": 4.8, "O": -2.33, "Y": 3.83}}, "run_times": ["r²SCAN+rVV10 relaxation, perturbation theory with a field and Allen–Feldman sums in our DFT code (98 atoms): 652 s on 16 vCPUs (AMD EPYC)."]}